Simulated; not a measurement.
{"formula": "WFe2B", "space_group": "Cmcm", "property": "orbital make-up of the electronic states", "method": {"name": "r²SCAN, with Löwdin's projections of the states", "program": "our DFT code", "known_error": "In our tests on 61 crystals, our DFT code and VASP agreed within 0.05 eV on a centre and 1 point on a share nine times in ten, but another choice of orbitals often changes a share by 10 to 60% of itself, and typically moves a centre by 0.1 eV, or by 0.3 for an early metal's d and 0.7 for a metal's p."}, "notes": ["Our DFT code projects the states on free atoms' orbitals, made orthogonal by Löwdin's method, and our own script averages over energy, so counts and shares are approximate.", "A shell's centre is the mean energy of the middle 80% of its filled states, over all its element's atoms, and its marks are the means around their 10% and 90% points. Its count includes its share of the bonds, so a formally empty shell has one too.", "Energies are from the Fermi level, and states are counted down to −12 eV, or −17 for W 5d and B 2p. A shell may have gaps between its marks, so its centre is a mean and needn't be a level. Weight in a distant band can pull a mark far out, and the centre too.", "Densities of states are of both spins, and are converged to about 5%, except beside narrow peaks and in dips. Those at the Fermi level are averaged over about 0.1 eV, so beside a steep edge they take in its tail.", "The rest of the states lies in shells that aren't named, such as most elements' outer s, or in no orbital, as between the atoms. Most metals' empty p shells aren't projected on, so their neighbours' counts and shares take in part of that weight.", "These states are calculated without spin–orbit coupling, which would split W 5d.", "The remaining notes are on the crystal's structure and ground state.", "r²SCAN puts the magnetic metals Cr, Fe and Co too low in energy beside many of their compounds, so one that has been made can seem unstable, most of all where that element is among its competing phases.", "r²SCAN can give a metal moments that are too large, or that the real one lacks, and can choose the wrong order."], "values": {"filled_shells": {"W 5d": {"electrons_per_atom": 5.0, "centre_eV": -3.34, "lower_mark_eV": -6.5, "upper_mark_eV": -0.9}, "Fe 3d": {"electrons_per_atom": 6.7, "centre_eV": -2.87, "lower_mark_eV": -5.3, "upper_mark_eV": -0.9}, "B 2p": {"electrons_per_atom": 2.8, "centre_eV": -4.65, "lower_mark_eV": -7.0, "upper_mark_eV": -2.0}}, "states_at_the_fermi_level_per_eV_per_atom": 0.42, "mean_states_per_eV_per_atom_in_ranges_from_the_fermi_level": {"−1.5 to 0 eV": 0.65, "−0.3 to 0 eV": 0.52, "0 to 0.3 eV": 0.51, "0 to 1.5 eV": 0.62}, "shares_at_the_fermi_level_percent": {"Fe 3d": 58, "W 5d": 30, "B 2p": 7, "the rest": 5}, "states_at_the_fermi_level_per_eV_per_atom_of_its_element": {"W 5d": 0.51, "Fe 3d": 0.49, "B 2p": 0.12}}, "structure": {"cell": {"a": 3.014, "b": 8.503, "c": 6.641}, "sites": [["W", "4c", 0, 0.0573, 0.25], ["Fe", "8f", 0, 0.3533, 0.053], ["B", "4c", 0, 0.7691, 0.25]], "relaxed_in": "r²SCAN", "starting_structure": "a calculated one from the Alexandria database"}, "ground_state": {"method": "r²SCAN", "program": "our DFT code", "energy_above_hull_meV_per_atom": 61, "magnetic_order": "antiferromagnetic"}, "notes_on_the_results": {"notes": ["Within 1.5 eV of the Fermi level the density of states, per eV and atom and averaged over about 0.1 eV, is highest (0.96) at +1.40 eV. Within 1.5 eV of the Fermi level it is lowest (0.40) at −0.05 eV."]}, "run_times": {"this_property": ["Our DFT code, r²SCAN single point with density of states (16 atoms, 288 k-points, 1,760-point k-mesh for the density of states, spin-polarised): 61 s on 16 vCPUs (AMD EPYC)."]}}